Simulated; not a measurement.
{"material": "P2₁/m MoTe₂(001) on Pm-3n W(111)", "family": "joints between two conductors", "design": {"substrate": "W Pm-3n", "film": "MoTe2 P2_1/m", "fit": 1}, "method": "One abrupt interface between two stoichiometric slabs in vacuum, at 0 K, with the film strained to the substrate. Indices are on the axes of each space group's standard setting. Each crystal was relaxed beforehand in r²SCAN+rVV10 in VASP. The learned potential PET-MAD ranked its faces and endings, and with D3 chose the arrangement, and but for magnetic metals and some other magnets set the film's thinning and inner displacements and each slab's far face, which DFT holds as they are. r²SCAN+rVV10 in our DFT code (PAW, 480 eV, dipole correction) relaxed up to 6 Å on each side of the interface, and the same atoms of each slab alone, for up to three pairs of endings. The values are those of the pair with the highest work of separation less the cost of its two cuts, which is the potential's less what the bare slabs gain in DFT.", "check_against_measurements": {"summary": "The works were compared with published values for 30 pairs. The 6 pairs of solid elements, whose values rest on estimated surface energies, were 0.27 J/m² off (root mean square), but the 24 of a metal on a carbide, nitride or boride, mostly measured as liquid drops and then raised by 28% (the median by which the solid metals' calculated surface energies exceed their liquids' measured surface tensions), were 1.3 J/m² too high on average, and their differences hardly beat predicting none (1.15 against 1.26 J/m²). The work functions of 41 faces, nearly all of elements, were 0.31 eV off, and 0.11 eV too low on average. Works between other compounds, and the distance, are unchecked. About a fifth of the library was added after this comparison: most of its magnets, ordered alloys and semimetals, every crystal of over 24 atoms, and those with Pr, Nd or a noble gas.", "properties": {"work of separation": {"bar": "missed, with an error in a change of 1.18 J/m², against a bar of 0.45 and 1.44 for predicting no change", "least_change_taken_as_resolved": "1.45 J/m²"}, "contact potential": {"bar": "missed, with an error in a change of 0.41 eV, against a bar of 0.30 and 0.82 for predicting no change", "least_change_taken_as_resolved": "0.45 eV"}}}, "warnings": ["Nothing tests how far the two crystals would react in time, or whether this interface could be grown. Other faces, endings or oxygen contents can give very different values."], "caution": "Some of these results are doubtful; see the notes after them.", "substrate": {"formula": "W", "space_group": "Pm-3n", "lattice_lengths_A": [5.037, 5.037, 5.037], "face": "(111)", "cells_in_the_ending": 1, "outer_planes_before_relaxing": "W, W₃ at 0.7 Å, W at 1.5 Å, W₃ at 2.2 Å", "bare_work_function_eV": 4.36}, "film": {"formula": "MoTe2", "space_group": "P2_1/m", "lattice_lengths_A": [6.331, 3.497, 14.167], "face": "(001)", "cells_in_the_ending": 1, "outer_planes_before_relaxing": "Te, Te at 0.6 Å, Mo₂ at 2.1 Å", "on_the_relaxed_bare_face": "each element's outermost atom lies at a depth of 0.0 Å for Te and 1.9 Å for Mo", "note": "The lattice lengths are the unstrained crystal's, and the bare levels the strained film's.", "bare_work_function_eV": 4.84}, "fit": "2 cells of MoTe₂(001) on 1 of W(111), with [1-10] along [10-1], in 43.9 Å² and 56 atoms; the film is strained by +1.8% and −2.5% in the plane and +0.8% along its normal", "values": {"work_of_separation_J_per_m2": 2.41, "shortest_distance_across_A": 2.69, "contact_potential_eV": 0.48}, "standard_errors": {}, "definitions": {"work_of_separation_J_per_m2": "The energy to part the interface into two relaxed slabs, with the film still strained.", "shortest_distance_across_A": "The shortest distance between an atom of the substrate and one of the film.", "contact_potential_eV": "The film's work function less the substrate's, on the bare faces that join."}, "search": ["the learned potential PET-MAD, with D3's dispersion, relaxed 128 placings of 4 pairs of endings, and has a work of separation of 2.44 J/m² for this one", "W ends, before relaxing and in one cell of its face, in W, W₃ at 0.7 Å, W at 1.5 Å, W₃ at 2.2 Å", "MoTe₂ ends, before relaxing and in one cell of its face, in Te, Te at 0.6 Å, Mo₂ at 2.1 Å"], "other_endings": ["in the same DFT with MoTe₂ ending in another arrangement of the same planes, which ranks 0.00 J/m² behind: contact potential +0.47 eV and work of separation 2.41 J/m², with a bare work function of 4.84 eV for MoTe₂ and Te–W nearest across (its joined cell's furthest atom, of Te, moved 0.28 Å)", "in the same DFT with W ending in W₃, W at 0.7 Å, W₃ at 1.5 Å, W at 2.2 Å and MoTe₂ ending in another arrangement of the same planes, which ranks 0.32 J/m² behind: contact potential +0.34 eV and work of separation 2.10 J/m², with a bare work function of 4.49 eV for W, a bare work function of 4.84 eV for MoTe₂ and Te–W nearest across (its joined cell's furthest atom, of W, moved 0.35 Å)", "another pair of endings ties with the first, in this ranking or in the potential's alone, so its values could have come first"], "bonding": "shortest distance across 2.69 Å (Te–W, the film's atom first); contacts within 1.17 times their covalent radii and 0.7 Å of both atoms' shortest: Te–W 22.8 per nm² at 2.69–3.37 Å", "structure": {"cell_A": [[7.123, 0.0, 0.0], [-3.562, 6.169, 0.0], [0.0, 0.0, 38.4]], "symbols": "W W W W W W W W W W W W W W W W W W W W W W W W W W W W W W W W Te Te Mo Mo Te Te Te Te Mo Mo Te Te Te Te Mo Mo Te Te Te Te Mo Mo Te Te", "substrate_atoms": 32, "positions_from_the_learned_potential_A": [[2.98, 4.6, 7.66], [1.67, 0.27, 7.67], [6.06, 1.3, 7.66], [3.56, 2.06, 8.16], [0.93, 5.58, 8.89], [-1.73, 4.17, 8.89], [0.82, 2.57, 8.89], [-3.56, 6.17, 9.72], [2.72, 0.52, 10.38], [5.31, 2.09, 10.38], [2.66, 3.55, 10.38], [0.0, 4.11, 11.08], [0.89, 1.54, 11.8], [1.78, 6.16, 11.8], [-2.67, 4.63, 11.8], [3.56, 2.06, 12.55], [-0.88, 2.58, 13.28], [1.77, 4.11, 13.29], [-0.89, 5.65, 13.28], [7.12, 0.0, 13.99], [4.44, 3.59, 14.69], [1.78, 2.04, 14.72], [4.45, 0.54, 14.7], [0.01, 4.1, 15.46], [2.65, 4.66, 16.17], [-1.82, 6.1, 16.19], [-0.82, 1.57, 16.2], [3.53, 2.09, 16.86], [0.79, 5.75, 17.43], [-1.76, 3.98, 17.54], [0.95, 2.56, 17.69], [-3.51, 6.14, 18.26], [-1.36, 3.07, 30.74], [2.22, 3.08, 30.18], [6.12, 1.22, 28.79], [0.04, 3.87, 28.58], [3.93, 2.01, 27.22], [0.39, 2.02, 26.63], [5.41, 0.86, 23.56], [0.02, 3.96, 23.09], [4.9, 2.86, 21.73], [2.18, 2.83, 21.65], [-0.06, 1.82, 20.34], [1.67, 4.78, 19.8], [-3.14, 6.16, 30.74], [0.44, 6.16, 30.18], [4.34, 4.3, 28.79], [1.82, 0.78, 28.58], [2.15, 5.09, 27.22], [-1.39, 5.1, 26.63], [3.47, 3.83, 23.78], [1.78, 0.69, 23.26], [3.3, 5.56, 21.75], [3.83, 0.18, 21.55], [-1.71, 5.02, 20.13], [3.62, 1.92, 19.54]], "relaxed_positions_A": [[2.98, 4.6, 7.66], [1.67, 0.27, 7.67], [6.06, 1.3, 7.66], [3.56, 2.06, 8.16], [0.93, 5.58, 8.89], [-1.73, 4.17, 8.89], [0.82, 2.57, 8.89], [-3.56, 6.17, 9.72], [2.72, 0.52, 10.38], [5.31, 2.09, 10.38], [2.66, 3.55, 10.38], [0.0, 4.11, 11.08], [0.89, 1.54, 11.8], [1.78, 6.16, 11.8], [-2.67, 4.63, 11.8], [3.56, 2.06, 12.55], [-0.87, 2.57, 13.28], [1.77, 4.12, 13.28], [-0.9, 5.64, 13.28], [7.12, -0.0, 14.01], [4.44, 3.58, 14.72], [1.79, 2.04, 14.72], [4.45, 0.54, 14.71], [0.0, 4.11, 15.47], [2.67, 4.66, 16.2], [-1.82, 6.12, 16.2], [-0.84, 1.54, 16.21], [3.55, 2.07, 16.87], [0.8, 5.71, 17.46], [-1.81, 4.01, 17.6], [0.94, 2.57, 17.58], [-3.51, 6.15, 18.29], [-1.14, 3.35, 30.91], [2.44, 3.36, 30.35], [6.34, 1.5, 28.95], [0.26, 4.15, 28.75], [4.15, 2.28, 27.38], [0.61, 2.3, 26.8], [5.33, 0.97, 23.77], [0.07, 4.03, 23.08], [5.03, 2.76, 21.76], [2.28, 2.99, 21.63], [0.07, 1.99, 20.22], [1.68, 4.92, 19.87], [-2.92, 6.43, 30.91], [0.66, 6.44, 30.35], [4.56, 4.58, 28.95], [2.04, 1.06, 28.75], [2.37, 5.37, 27.38], [-1.17, 5.38, 26.8], [3.6, 3.99, 23.73], [1.74, 0.89, 23.27], [3.15, 5.87, 21.85], [3.84, 0.29, 21.63], [-1.74, 5.11, 20.21], [3.66, 1.99, 19.56]], "largest_force_eV_per_A": 0.054}, "notes_on_the_results": {"warnings": ["MoTe₂ has few states at its Fermi level, which its faces, strain or doping can therefore move, and it's calculated without spin–orbit coupling."]}, "run_times": ["structure search with the learned potential PET-MAD and D3 (56 atoms): 204 s on 16 vCPUs (Intel Xeon).", "r²SCAN+rVV10 relaxation of a slab in our DFT code, 7 runs (24 to 56 atoms): 58 to 426 s each on 16 vCPUs (AMD EPYC, Intel Xeon).", "r²SCAN+rVV10 single point of a slab in our DFT code, 3 runs (56 atoms): 122 to 134 s each on 60 vCPUs (AMD EPYC).", "r²SCAN+rVV10 single point of a slab in our DFT code, 4 runs (24 to 32 atoms): 75 to 88 s each on 16 vCPUs (AMD EPYC)."]}